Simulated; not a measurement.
{"material": "amorphous SiO₂/largely crystalline HfO₂ with an oxide layer of 75% Mo and 25% Ba", "family": "dipole layers between amorphous silica and largely crystalline hafnia", "design": {"dopant": "Mo", "codopant": "Ba", "share": 25}, "added_cations_1e14_per_cm2": {"Ba": 1.81, "Mo": 5.44}, "method": "Learned potentials made this structure. NEP89 quenched the two films, and PET-MAD relaxed them, and then, with every mass set to 25 u, melted the middle of the stack at 5000 K, held it at 3200 K for 4.5 ps, cooled it to 1400 K in 9 ps and then to 100 K, and relaxed it. r²SCAN at 500 eV (PAW, Γ point, dipole correction) then relaxed it for up to 12 steps, towards 0.12 eV/Å. Atoms tagged 0 stayed where the potentials put them, and those tagged 2 moved as one body. The undoped stacks' and crystalline oxides' values were calculated beforehand in the DFT code, with the same PAW files. A threshold shift is the vacuum step of a blank, which is the same stack with a layer of HfO₂, less this stack's.", "check_against_measurements": "This method missed its check: for six elements, differences between mean shifts were 0.32 V off, where 0.25 was allowed and predicting no change gives 0.44. That supports a large change's direction, and not its size. The other quantities are unchecked. No measured shift was compared for Ba. No measured shift was compared for Mo.", "limits": "There is no silicon channel, gate metal or fixed charge, and the layer was put at the interface by hand. The potentials have no explicit long-range electrostatics. PET-MAD's energies favour large dipoles more than r²SCAN's do, so it probably exaggerates differences between layers. The slab's free faces can set its gap. The melt's height is fixed by an assumed volume for each oxide, which the added thickness mostly repeats.", "note": "This is one small glass. Its step scatters from glass to glass by 0.6 to 1.2 V, depending on the layer, so only the mean of many is a prediction. A state's shares are as the DFT code divides it among the atoms, and another division would give other shares.", "zero_of_the_shifts": "The blank only adds HfO₂ to HfO₂, which should shift nothing, yet its vacuum step lies 0.26 ± 0.05 V from that of the stack with no layer, for an unknown cause. So the zero of these shifts is unsure by about that much, and those from the blank were mostly more negative than the measured ones.", "threshold_shift_of_all_cells_V": {"mean": -0.727, "standard_error": 0.089, "cells": 125, "mean_from_the_stack_with_no_layer": -0.458}, "r2SCAN": {"vacuum_step_hafnia_less_silica_eV": -1.0, "slab_gap_eV": 2.662, "highest_filled_state_shares": {"O": 0.95, "Si": 0.0, "Hf": 0.05, "Mo": 0.0, "Ba": 0.0}, "lowest_empty_state_shares": {"O": 0.4, "Si": 0.02, "Hf": 0.01, "Mo": 0.57, "Ba": 0.0}, "threshold_shift_V": 0.453, "largest_force_left_eV_per_angstrom": 0.13, "dopants": {"Ba": {"effective_coordination_number": 5.04, "oxygen_bond_angstrom": 2.737, "share_of_its_oxygens_on_Si": 0.4, "share_of_its_oxygens_on_Hf": 0.2}, "Mo": {"effective_coordination_number": 3.95, "oxygen_bond_angstrom": 1.79, "share_of_its_oxygens_on_Si": 0.12, "share_of_its_oxygens_on_Hf": 0.48}}, "Si_O_Si_bridges": 46, "oxygens_on_one_Si": 5, "O_O_bonds": 0}, "structure_from_the_learned_potentials": {"cell_angstrom": [10.5, 10.5, 31.0], "elements": "O O Si Si O O O O O Si O O O Si Si Si O O Si O Si O O Si O Si O Si O O O O O O O Si Si O Si O Si Si Si O O O Si Si O Si O O O O Si O O Si O O O O O O Si O O O O O Si O Hf O O O O Hf Hf Hf O O O O O Hf O Hf O Hf O O O O Hf Hf O O Hf O O O Hf Hf Hf O O O O Hf O O Hf O O Hf Hf O O O O O O O O Hf O Hf O O O O Hf O O O Hf Hf O Hf O O Hf O O O O O O O Mo Mo O O Ba O O O O O O O Mo O Mo O O Ba O O Mo Mo", "tags": "0101110001010011111010110011101101100000001000010100000110111011010100112212122211112121211122221212111212221122211211221221111211121221222112121111111111111111111111111111", "positions_angstrom": [[4.548, 9.423, 6.481], [9.851, 3.487, 9.556], [1.286, 8.733, 9.09], [0.686, 2.621, 9.902], [5.693, 3.256, 15.933], [3.661, 0.326, 10.512], [8.358, 1.677, 8.651], [8.595, 7.397, 7.945], [8.01, 4.345, 7.756], [4.226, 6.827, 10.415], [7.079, 8.586, 5.992], [0.579, 1.618, 11.176], [4.397, 6.359, 8.868], [4.321, 5.8, 7.372], [5.98, 8.314, 12.317], [3.455, 9.574, 11.538], [8.996, 8.719, 10.194], [7.672, 5.546, 12.536], [9.178, 5.972, 12.021], [0.946, 1.65, 8.633], [9.369, 7.347, 9.381], [2.76, 8.645, 8.403], [5.965, 1.334, 9.9], [2.42, 2.593, 13.826], [8.089, 6.135, 5.765], [7.242, 4.876, 6.412], [7.362, 9.124, 12.122], [4.374, 1.669, 9.938], [6.047, 7.343, 13.615], [6.336, 0.711, 5.509], [3.242, 8.096, 10.82], [3.578, 5.541, 11.155], [6.229, 2.314, 7.549], [5.652, 7.328, 11.031], [2.524, 3.807, 12.742], [0.662, 1.818, 7.022], [0.393, 9.435, 6.415], [3.767, 2.085, 8.483], [6.037, 2.273, 5.951], [2.039, 2.406, 6.447], [8.977, 3.139, 8.22], [6.831, 1.205, 8.549], [0.853, 0.09, 11.701], [0.237, 0.528, 6.116], [6.647, 10.227, 7.928], [4.456, 2.57, 5.81], [3.451, 2.866, 7.066], [8.923, 8.899, 11.801], [1.895, 8.942, 5.974], [3.03, 4.027, 11.234], [9.952, 2.892, 6.938], [6.951, 3.549, 5.44], [3.434, 4.455, 7.348], [9.718, 8.455, 5.822], [8.378, 7.651, 6.357], [4.206, 2.936, 10.937], [1.848, 3.714, 10.173], [3.227, 8.516, 6.829], [9.914, 10.098, 12.329], [10.255, 5.044, 12.69], [2.177, 9.956, 12.501], [3.613, 6.975, 6.501], [2.342, 3.447, 15.252], [4.772, 9.382, 12.46], [6.135, 9.835, 6.431], [8.994, 6.126, 10.384], [0.512, 7.299, 9.267], [9.473, 7.549, 12.55], [0.296, 9.447, 8.028], [5.799, 5.492, 6.805], [6.656, 5.85, 13.751], [1.14, 9.698, 10.356], [1.324, 0.159, 24.031], [5.158, 8.913, 23.552], [9.092, 7.32, 21.52], [10.455, 0.163, 25.504], [1.065, 5.418, 19.777], [9.161, 1.908, 25.131], [1.323, 7.159, 24.03], [9.161, 8.907, 25.134], [3.807, 8.15, 18.538], [6.163, 1.872, 20.019], [2.818, 3.509, 18.086], [8.214, 1.404, 16.001], [5.204, 7.162, 25.51], [7.322, 3.652, 20.137], [8.015, 0.158, 25.559], [4.94, 5.491, 21.447], [2.436, 1.909, 23.747], [10.38, 5.683, 21.45], [0.761, 3.712, 21.805], [9.202, 5.116, 16.966], [10.456, 7.162, 25.504], [8.015, 3.659, 25.558], [3.908, 8.908, 25.135], [6.572, 7.159, 24.036], [5.18, 6.253, 16.901], [10.408, 5.415, 23.546], [9.023, 2.137, 17.769], [7.684, 1.909, 23.748], [3.87, 7.123, 21.269], [10.11, 7.088, 18.51], [7.018, 5.347, 17.134], [1.323, 3.659, 24.03], [4.842, 8.859, 21.433], [8.015, 7.158, 25.56], [5.204, 0.161, 25.508], [7.684, 5.41, 23.747], [3.974, 1.985, 13.883], [4.858, 1.751, 21.479], [7.686, 8.908, 23.748], [5.204, 3.661, 25.51], [3.908, 5.408, 25.136], [8.871, 2.212, 20.05], [3.778, 3.652, 21.048], [3.908, 1.908, 25.137], [7.526, 0.137, 20.186], [6.33, 3.697, 21.939], [10.409, 8.913, 23.547], [5.158, 5.414, 23.552], [1.061, 7.247, 21.946], [10.455, 3.66, 25.502], [2.763, 3.66, 25.558], [5.398, 4.76, 13.564], [1.048, 0.08, 22.0], [10.45, 1.684, 21.415], [9.078, 0.113, 21.515], [6.573, 0.158, 24.036], [1.393, 1.807, 20.096], [8.722, 5.119, 20.38], [7.513, 6.876, 18.158], [2.763, 0.159, 25.558], [7.605, 7.176, 20.117], [10.408, 1.914, 23.545], [2.437, 8.909, 23.744], [6.324, 0.209, 21.956], [9.16, 5.409, 25.132], [6.572, 3.659, 24.036], [5.157, 1.914, 23.552], [2.032, 3.606, 19.963], [6.353, 8.899, 20.083], [2.762, 7.159, 25.557], [10.368, 8.944, 21.402], [2.436, 5.409, 23.746], [3.877, 0.083, 21.172], [6.374, 7.034, 21.889], [8.818, 9.097, 16.631], [5.908, 9.291, 17.04], [0.884, 8.723, 16.843], [3.474, 8.175, 15.74], [0.133, 5.496, 17.937], [7.49, 10.207, 16.341], [6.113, 5.356, 19.816], [1.347, 5.744, 16.738], [9.475, 2.766, 13.777], [7.622, 0.614, 18.216], [7.516, 3.573, 18.088], [6.828, 2.313, 13.585], [7.33, 5.557, 15.162], [2.227, 1.149, 16.892], [10.448, 2.537, 16.232], [0.31, 3.504, 18.365], [4.609, 7.975, 17.051], [6.965, 9.98, 14.74], [1.695, 2.731, 16.847], [8.87, 8.994, 19.602], [1.236, 1.592, 13.641], [1.267, 7.398, 14.586], [0.991, 9.077, 19.641], [10.237, 0.447, 18.102], [10.433, 9.178, 18.214], [5.443, 3.047, 14.258]]}, "structure_after_r2SCAN": {"cell_angstrom": [10.5, 10.5, 31.0], "elements": "O O Si Si O O O O O Si O O O Si Si Si O O Si O Si O O Si O Si O Si O O O O O O O Si Si O Si O Si Si Si O O O Si Si O Si O O O O Si O O Si O O O O O O Si O O O O O Si O Hf O O O O Hf Hf Hf O O O O O Hf O Hf O Hf O O O O Hf Hf O O Hf O O O Hf Hf Hf O O O O Hf O O Hf O O Hf Hf O O O O O O O O Hf O Hf O O O O Hf O O O Hf Hf O Hf O O Hf O O O O O O O Mo Mo O O Ba O O O O O O O Mo O Mo O O Ba O O Mo Mo", "tags": "0101110001010011111010110011101101100000001000010100000110111011010100112212122211112121211122221212111212221122211211221221111211121221222112121111111111111111111111111111", "positions_angstrom": [[4.548, 9.423, 6.481], [9.831, 3.485, 9.554], [1.286, 8.733, 9.09], [0.596, 2.536, 9.93], [5.656, 2.853, 15.51], [3.681, 0.229, 10.499], [8.358, 1.677, 8.651], [8.595, 7.397, 7.945], [8.01, 4.345, 7.756], [4.22, 6.712, 10.432], [7.079, 8.586, 5.992], [0.316, 1.478, 11.099], [4.397, 6.359, 8.868], [4.321, 5.8, 7.372], [5.976, 8.123, 12.362], [3.467, 9.441, 11.509], [8.956, 8.619, 10.233], [7.599, 5.363, 12.303], [9.135, 5.772, 11.901], [0.946, 1.65, 8.633], [9.378, 7.302, 9.368], [2.76, 8.645, 8.403], [5.957, 1.322, 9.893], [2.334, 2.226, 13.673], [8.089, 6.135, 5.765], [7.242, 4.876, 6.412], [7.394, 8.889, 12.249], [4.354, 1.59, 9.928], [5.982, 7.036, 13.589], [6.336, 0.711, 5.509], [3.244, 7.976, 10.779], [3.532, 5.413, 11.147], [6.229, 2.314, 7.549], [5.655, 7.16, 11.05], [2.476, 3.603, 12.792], [0.662, 1.818, 7.022], [0.393, 9.435, 6.415], [3.767, 2.085, 8.483], [6.037, 2.273, 5.951], [2.039, 2.406, 6.447], [8.977, 3.139, 8.22], [6.831, 1.205, 8.549], [0.87, 0.054, 11.841], [0.237, 0.528, 6.116], [6.647, 10.227, 7.928], [4.456, 2.57, 5.81], [3.451, 2.866, 7.066], [8.946, 8.73, 11.846], [1.895, 8.942, 5.974], [2.987, 3.904, 11.274], [9.952, 2.892, 6.938], [6.951, 3.549, 5.44], [3.434, 4.455, 7.348], [9.718, 8.455, 5.822], [8.378, 7.651, 6.357], [4.177, 2.819, 10.989], [1.794, 3.578, 10.253], [3.227, 8.516, 6.829], [9.932, 9.901, 12.404], [10.151, 4.81, 12.639], [2.218, 9.747, 12.487], [3.613, 6.975, 6.501], [2.083, 2.767, 15.183], [4.805, 9.231, 12.399], [6.135, 9.835, 6.431], [9.031, 6.006, 10.28], [0.512, 7.299, 9.267], [9.476, 7.313, 12.496], [0.296, 9.447, 8.028], [5.799, 5.492, 6.805], [6.592, 5.533, 13.55], [1.145, 9.677, 10.385], [0.722, -0.564, 23.896], [4.557, 8.19, 23.417], [8.522, 6.616, 21.317], [9.854, -0.56, 25.369], [0.491, 4.701, 19.618], [8.559, 1.186, 24.996], [0.722, 6.436, 23.895], [8.559, 8.184, 24.999], [3.389, 7.175, 18.127], [5.641, 1.136, 19.865], [2.431, 2.744, 18.047], [7.852, 0.841, 15.865], [4.602, 6.439, 25.375], [6.755, 2.943, 19.961], [7.414, -0.564, 25.424], [4.364, 4.783, 21.322], [1.834, 1.186, 23.612], [9.801, 4.957, 21.321], [0.2, 3.002, 21.669], [8.854, 4.18, 16.776], [9.855, 6.439, 25.369], [7.414, 2.937, 25.423], [3.306, 8.185, 25.0], [5.971, 6.436, 23.901], [4.954, 5.566, 16.39], [9.807, 4.692, 23.412], [8.627, 1.544, 17.616], [7.082, 1.186, 23.613], [3.324, 6.426, 21.087], [9.651, 6.385, 18.141], [6.729, 4.605, 16.796], [0.722, 2.936, 23.895], [4.313, 8.145, 21.303], [7.413, 6.435, 25.426], [4.602, -0.562, 25.374], [7.083, 4.687, 23.612], [3.863, 1.602, 13.632], [4.331, 1.032, 21.333], [7.085, 8.186, 23.613], [4.603, 2.938, 25.375], [3.306, 4.686, 25.001], [8.374, 1.577, 19.895], [3.235, 2.934, 20.942], [3.307, 1.185, 25.002], [6.961, -0.6, 19.984], [5.774, 2.952, 21.794], [9.808, 8.191, 23.412], [4.556, 4.691, 23.418], [0.473, 6.522, 21.8], [9.854, 2.938, 25.367], [2.162, 2.937, 25.423], [5.357, 4.427, 13.262], [0.453, -0.652, 21.861], [9.88, 0.97, 21.275], [8.508, -0.608, 21.291], [5.971, -0.565, 23.902], [0.871, 1.08, 20.01], [8.155, 4.394, 20.278], [7.082, 6.024, 18.016], [2.162, -0.564, 25.424], [7.016, 6.412, 19.963], [9.807, 1.191, 23.41], [1.835, 8.187, 23.609], [5.778, -0.524, 21.803], [8.558, 4.686, 24.997], [5.97, 2.937, 23.901], [4.556, 1.192, 23.417], [1.492, 2.87, 19.863], [5.806, 8.167, 19.911], [2.161, 6.436, 25.422], [9.815, 8.226, 21.236], [1.834, 4.687, 23.611], [3.351, -0.635, 21.018], [5.796, 6.34, 21.772], [8.352, 8.502, 16.342], [5.535, 8.605, 16.942], [0.422, 8.12, 16.694], [3.221, 7.566, 15.38], [-0.265, 4.784, 17.764], [7.044, 9.664, 16.204], [5.566, 4.677, 19.736], [0.97, 5.014, 16.59], [9.297, 2.49, 13.702], [7.141, 0.003, 18.037], [7.007, 2.896, 17.932], [6.739, 1.935, 13.145], [7.308, 5.057, 14.892], [1.91, 0.397, 16.784], [10.173, 1.769, 16.061], [-0.041, 2.742, 18.199], [4.311, 7.245, 16.706], [6.334, 9.606, 14.661], [1.379, 1.98, 16.743], [8.34, 8.265, 19.351], [1.166, 1.228, 13.259], [0.95, 6.799, 14.448], [0.458, 8.337, 19.484], [9.742, -0.205, 17.992], [9.925, 8.522, 18.046], [5.366, 2.675, 13.831]]}, "run_times": ["melt and quench of 2 cells with the learned potential PET-MAD, 64 runs (172 atoms): 2,215 to 5,011 s each on 4 vCPUs (AMD EPYC, Intel Xeon).", "r²SCAN relaxation, 128 runs (172 atoms): 112 to 2,247 s each on 16 vCPUs (AMD EPYC, Intel Xeon).", "HSE06 single point, 4 runs (172 atoms): 556 to 752 s each on 16 vCPUs (AMD EPYC, Intel Xeon)."]}